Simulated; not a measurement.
{"formula": "La2NiAs", "space_group": "Cmcm", "property": "plasma frequency and Fermi velocity", "method": {"name": "r²SCAN+rVV10", "program": "The DFT code and BoltzTraP2 26.3.1", "known_error": "In our tests on 28 metals, its plasma frequencies missed the measured ones by 13% in the median and were mostly too high, most of all in the magnets Fe and FeSn, at 1.7 and 2.6 times the measured."}, "notes": ["BoltzTraP2 interpolated the bands from 440 irreducible k-points. The sums over the Fermi surface are at 300 K, without spin–orbit coupling. The plasma frequency is Drude's, unscreened. All electrons are taken to have one mean free path λ, which isn't calculated. Correlations that make electrons heavier are left out."], "structure": {"cell": {"a": 4.196, "b": 24.054, "c": 4.313}, "sites": [["La", "4c", 0, 0.0618, 0.25], ["La", "4c", 0, 0.3126, 0.25], ["Ni", "4c", 0, 0.4781, 0.25], ["As", "4c", 0, 0.1862, 0.25]], "relaxed_in": "r²SCAN+rVV10", "starting_structure": "a calculated one from the Alexandria database"}, "values": {"plasma_frequency_eV": 2.56, "rms_fermi_velocity_1e5_m_per_s": 3.4, "resistivity_times_mean_free_path_1e-16_ohm_m2": 27.3, "lowest_plasma_frequency_eV": 0.94, "highest_plasma_frequency_eV": 3.48, "resistivity_times_mean_free_path_along_best_axis_1e-16_ohm_m2": 15.0, "resistivity_times_mean_free_path_along_worst_axis_1e-16_ohm_m2": 173}, "ground_state": {"method": "r²SCAN+rVV10", "program": "dft", "energy_above_hull_meV_per_atom": 79, "magnetic_order": "none"}, "notes_on_the_results": {"notes": ["The plasma frequency is 3.48 eV along c, 2.59 along a and 0.94 along b, with a root mean square of 2.56. On their own k-mesh, these sums have 0.59 states per eV and atom at the Fermi level.", "The resistivity times λ is 15.0 × 10⁻¹⁶ Ω m² along c, 26.9 along a and 173 along b, with a harmonic mean of 27.3."]}, "run_times": {"this_property": ["r²SCAN+rVV10 single point with band energies, 5 runs (8 atoms, 200 k-points): from 13 s (bands at 85 k-points) to 32 s (bands at 320 k-points) on 16 vCPUs (AMD EPYC), summing to 1.8 min.", "BoltzTraP2, band interpolation and Boltzmann transport, 3 runs (8 atoms, 6 bands): from 3 s (85 irreducible k-points) to 4 s (440 irreducible k-points) on 4 vCPUs (AMD EPYC), summing to 10 s.", "Together these used 29 vCPU-minutes."]}}